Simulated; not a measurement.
{"formula": "MgGaAlTe2Se2", "space_group": "P1", "property": "band gap under pressure", "method": {"name": "r²SCAN+rVV10, from cells of slightly less and more volume with the shape and atoms relaxed, at 0 K", "program": "dft", "known_error": "In our tests of r²SCAN on nine mostly stiff crystals without moments, the gap's dE/d ln V was on average 1.0 eV from the measured one and its dE/dP 7 meV per GPa, though a soft crystal's error per GPa can be many times that."}, "notes": ["The slopes leave out spin–orbit coupling, which can change them.", "The remaining notes are on the crystal's structure and ground state.", "The gap in r²SCAN+rVV10 is typically 20 to 30% too narrow, by our tests."], "caution": "Some of these results are doubtful; see the notes after them.", "structure": {"cell": {"a": 5.929, "b": 5.993, "c": 6.935, "alpha": 114.31, "beta": 114.51, "gamma": 90.22}, "sites": [["Mg", "1a", 0, 0, 0], ["Ga", "1a", 0.5007, 0.4612, 0.0058], ["Al", "1a", 0.7255, 0.2263, 0.5034], ["Te", "1a", 0.1303, 0.5826, 0.7235], ["Te", "1a", 0.8858, 0.8428, 0.2822], ["Se", "1a", 0.3891, 0.3687, 0.2694], ["Se", "1a", 0.5996, 0.1052, 0.7407]], "relaxed_in": "r²SCAN+rVV10", "starting_structure": "a calculated one from the Open Quantum Materials Database"}, "values": {"gap_slope_with_pressure_meV_per_GPa": -48.2, "gap_slope_with_log_volume_eV": 1.68, "least_direct_gap_slope_with_log_volume_eV": null, "hydrostatic_bulk_modulus_GPa": 34.9}, "ground_state": {"method": "r²SCAN+rVV10", "program": "dft", "energy_above_hull_meV_per_atom": 45, "band_gap_eV": 2.13, "band_gap_with_spin_orbit_eV": 2.07, "magnetic_order": "none"}, "notes_on_the_results": {"notes": ["With 2% less and more volume (steps of 0.02 in ln V), and the shape and atoms relaxed, the pressure changes by +0.73 and −0.67 GPa, which is a bulk modulus of 34.9 GPa. Each 1% of volume changes a by 0.36%, b by 0.40% and c by 0.24%, and the angles too.", "The r²SCAN+rVV10 gap changes by −35 meV when squeezed and by +32 meV when stretched, so dE/d ln V is 1.68 eV and dE/dP is −48.2 meV per GPa.", "The least direct gap changes by +48 meV when squeezed and by −71 meV when stretched. Those make no single slope. The squeezed side alone gives a dE/d ln V of −2.41 eV and the stretched side −3.53, and neither counts as a result."]}, "run_times": {"this_property": ["r²SCAN+rVV10 relaxation in a fixed cell, 9 runs (7 atoms, 240 k-points): from 17 s (1 step) to 42 s (5 steps) on 16 vCPUs (AMD EPYC), summing to 4.9 min.", "r²SCAN+rVV10 single point with band energies, 3 runs (7 atoms, bands at 98 k-points): from 10 s (4×4×4 k-mesh) to 11 s (60 k-points) on 16 vCPUs (AMD EPYC), summing to 32 s.", "Together these used 87 vCPU-minutes."]}}